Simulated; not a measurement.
{"formula": "Y2Mg17Ru4", "space_group": "I-42m", "property": "relaxed structure and formation energy", "method": {"name": "r²SCAN", "program": "dft", "known_error": "On alloys and other crystals with few anions or none in our tests, it missed measured formation enthalpies by 0.05 eV per atom and volumes by 1.5% on average. Its competing phases and elements may have used any of our builds. Put on one zero, their energies agreed within 0.13 meV per atom in nine of ten, but about one magnetic run in fifty ended in another state."}, "notes": ["A learned potential took the relaxation's first steps, and DFT finished it. No distortion of lower symmetry was looked for, except any that an order of spins or orbitals brings, so the crystal may be unstable against one.", "The hull is built from a list of measured and predicted phases of these elements, in the same method. Most of those were relaxed by a learned potential and then loosely by DFT, which in a few left the potential's cell as it was.", "In our tests the cohesive energies of 22 transition metals missed by 0.4 eV per atom on average, and a compound carries its elements' errors in proportion.", "The states at the Fermi level are averaged over about 0.1 eV.", "A label such as Mg1 counts that element's sites, in the structure's order.", "The formation energy is relative to hcp Y (ferromagnetic in r²SCAN, unlike the real metal; the moments lower that metal by about 40 meV per Y atom), hcp Mg and hcp Ru.", "Our list of phases has no other structure of this formula, so none was compared."], "structure": {"cell": {"a": 9.925, "c": 9.974}, "sites": [["Y", "4e", 0, 0, 0.3315], ["Mg", "2a", 0, 0, 0], ["Mg", "8g", 0.3072, 0, 0.5], ["Mg", "8i", 0.2164, 0.2164, 0.0692], ["Mg", "16j", 0.0492, 0.2957, 0.8112], ["Ru", "8i", 0.1821, 0.1821, 0.3333]], "relaxed_in": "r²SCAN", "before_relaxation": {"source": "a guess, made by putting other elements into another crystal's structure, and relaxing or resizing it with learned potentials", "space_group": "I-42m", "cell": {"a": 9.944, "c": 10.027}, "sites": [["Y", "4e", 0, 0, 0.332], ["Mg", "2a", 0, 0, 0], ["Mg", "8g", 0.3026, 0, 0.5], ["Mg", "8i", 0.215, 0.215, 0.0664], ["Mg", "16j", 0.0491, 0.2962, 0.8083], ["Ru", "8i", 0.1834, 0.1834, 0.33]]}}, "values": {"formation_energy_eV_per_atom": -0.042, "energy_above_hull_meV_per_atom": 76, "cohesive_energy_eV_per_atom": 2.76, "band_gap_eV": 0.0, "states_at_fermi_level_per_eV_per_atom": 0.51, "unenhanced_sommerfeld_coefficient_mJ_per_K2_per_mol_of_atoms": 1.21, "density_g_per_cm3": 3.36, "volume_Å3_per_atom": 21.36, "magnetic_order": "none", "dimensions_of_bonding": 3, "is_polar": false, "nearest_neighbours_Å": {"Y–Ru": 2.56, "Mg–Ru": 2.68, "Mg–Mg": 2.91}, "neighbours": {"Y": "2 Ru at 2.56 Å (179° apart), 9 Mg (4 at 3.30, 1 at 3.31 and 4 at 3.48 Å) and 1 Y at 3.36 Å [distorted cuboctahedron]", "Mg1": "12 Mg (4 at 3.12 and 8 at 3.52 Å) and 2 Y at 3.31 Å", "Mg2": "2 Ru at 2.75 Å, 6 Mg (2 at 2.91, 2 at 3.11 and 2 at 3.14 Å) and 2 Y at 3.48 Å", "Mg3": "2 Ru at 2.68 and 2.75 Å and 9 Mg at 2.91 to 3.35 Å", "Mg4": "2 Ru at 2.68 and 2.94 Å, 9 Mg at 3.00 to 3.52 Å and 1 Y at 3.30 Å", "Ru": "1 Y at 2.56 Å and 8 Mg (3 at 2.68, 3 at 2.75 and 2 at 2.94 Å)"}, "lowest_mixture_of_other_formulas": [{"formula": "YMg20Ru2", "space_group": "Fd-3m", "share_of_atoms": 0.627, "formation_energy_eV_per_atom": -0.081, "structure_is_by_analogy": true}, {"formula": "Mg3Ru2", "space_group": "P4_132", "share_of_atoms": 0.224, "formation_energy_eV_per_atom": -0.138, "structure_is_from": "the Materials Project"}, {"formula": "Y2Mg2Ru", "space_group": "I4/mmm", "share_of_atoms": 0.149, "formation_energy_eV_per_atom": -0.246, "structure_is_by_analogy": true}], "energy_above_that_mixture_meV_per_atom": 76}, "notes_on_the_results": {"notes": ["The relaxed crystal is itself among the listed phases, one built by analogy with a form of Ce₂Mg₁₇Ru₄.", "No lower state came from starting with parallel or opposed spins."]}, "run_times": {"relaxation_and_ground_state": ["The learned potential PET-MAD, first guess at the structure, which DFT may not use (23 atoms): 9 s on 4 vCPUs (AMD EPYC).", "r²SCAN single point, 2 runs (23 atoms): 26 s (4×4×4 k-mesh, light settings) and 77 s (3×3×3 k-mesh, spin-polarised) on 4 vCPUs (Intel Xeon).", "r²SCAN single point, 8 runs: from 8 s (23 atoms, 4×4×4 k-mesh, spin-polarised, light settings) to 65 s (46 atoms, 32 k-points, spin-polarised, light settings) on 16 vCPUs, summing to 4.7 min.", "r²SCAN relaxation (23 atoms, 5×5×5 k-mesh, 6 steps): 44 s on 16 vCPUs (Intel Xeon).", "r²SCAN single point with band energies (23 atoms, 5×5×5 k-mesh, bands at 59 k-points): 45 s on 16 vCPUs (Intel Xeon).", "Together these used 1.8 vCPU-hours."]}}